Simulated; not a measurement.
{"formula": "RbK3Na2As2", "space_group": "P3m1", "property": "refractive index and optical absorption", "method": {"name": "r²SCAN+rVV10 by independent particles, moved to HSE06's gap, without excitons, local fields, phonons or spin–orbit coupling", "program": "dft", "known_error": "In our tests on 54 crystals with direct gaps over 1.2 eV, it missed the refractive index measured below the gap by 3% on average, while Abbe numbers were about a quarter too high, and absorption near the edge was often only half the measured."}, "caution": "Some of these results are doubtful; see the notes after them.", "values": {"refractive_index_at_long_wavelengths": 2.55, "electronic_permittivity": 6.5, "refractive_index_at_589_nm": 3.15, "refractive_index_at_589_nm_by_polarisation": {"across c": 3.13, "along c": 3.17}, "birefringence_at_long_wavelengths": 0.048, "birefringence_at_589_nm": 0.035, "abbe_number": null, "onset_of_direct_absorption_at_1_per_μm_eV": 0.98, "onset_above_band_gap_eV": 0.22, "onset_of_direct_absorption_at_10_per_μm_eV": 2.06, "direct_absorption_at_589_nm_per_μm": 11, "efficiency_of_an_ideal_solar_cell_0.5_μm_thick_by_direct_absorption_percent": 21.4}, "structure": {"cell": {"a": 5.318, "c": 10.624}, "sites": [["Rb", "1a", 0, 0, 0], ["K", "1a", 0, 0, 0.3307], ["K", "1b", "1/3", "2/3", 0.498], ["K", "1b", "1/3", "2/3", 0.8243], ["Na", "1c", "2/3", "1/3", 0.1746], ["Na", "1c", "2/3", "1/3", 0.6577], ["As", "1a", 0, 0, 0.66], ["As", "1b", "1/3", "2/3", 0.1708]], "relaxed_in": "r²SCAN+rVV10", "starting_structure": "a calculated one from the Open Quantum Materials Database"}, "ground_state": {"method": "r²SCAN+rVV10", "program": "dft", "energy_above_hull_meV_per_atom": 3, "magnetic_order": "none"}, "notes_on_the_results": {"notes": ["Every transition is moved up by 0.18 eV, which makes the least direct gap 0.76 eV, as in HSE06. That is also its band gap.", "The transition across r²SCAN+rVV10's least direct gap, at Γ, is forbidden or nearly so: its Kane energy 2|p|²/m is under 0.01 eV. The first transition at that point whose mean Kane energy is 1 eV or more lies 0.19 eV higher.", "Some polarisation reaches 1 per μm at 0.96 eV, and at 1.18 eV all of them do, a spread of 0.21 eV. By axis, it is first reached at 0.96 eV across c and 1.18 eV along c.", "Up to 8 eV, the mean ε₂, smoothed by 0.1 eV, has peaks of 9.2 at 2.5 eV, 7.9 at 3.9 eV and 6.5 at 4.7 eV.", "Light of 589 nm lies above the direct gap, so the index there is the real part of a complex one, which we haven't tested and which can change fast with the wavelength. The mean index doesn't rise from 656 nm to 486, where it is 2.88 and 2.80, so it has no Abbe number.", "Sunlight (AM1.5G) offers 57.1 mA/cm² above the band gap of 0.76 eV, of which a film 500 nm thick on a mirror, with no reflection at its front, absorbs 48.8. With only the radiative loss of a perfect absorber with that gap, a film's efficiency would be 21.4%.", "Spin–orbit coupling, which is left out, narrows the band gap by 0.08 eV, and may move the onsets by as much.", "The onsets share the error of HSE06's gap. In our tests on 27 semiconductors to which it gave under 1 eV, HSE06 missed the measured gap by 0.2 eV on average.", "The remaining notes are on the crystal's structure and ground state.", "At its size, the gap in r²SCAN+rVV10 is typically 20 to 40% too narrow, by our tests, and can be under half the real one."]}, "run_times": {"this_property": ["HSE06 single point with band energies (8 atoms, 75 k-points, bands at 6 k-points): 40 s on 16 vCPUs (Intel Xeon).", "r²SCAN+rVV10 single point with independent-particle optics (8 atoms, 196 k-points, 88 bands, k·p interpolation between the k-points): 42 s on 4 vCPUs (Intel Xeon).", "r²SCAN+rVV10 single point with independent-particle optics (8 atoms, 196 k-points, 1 k-point for the optics, 14 empty bands): 36 s on 4 vCPUs (Intel Xeon).", "Together these used 16 vCPU-minutes."]}}